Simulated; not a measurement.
{"material": "amorphous Ge₃₂Sb₂₇Te₂₄Se₁₇", "family": "infrared chalcogenide glasses", "design": {"base": "Ge", "second": "Te", "second_percent": 24, "third": "Sb", "third_percent": 27, "fourth": "Se", "fourth_percent": 17}, "nominal_atomic_percent": {"Ge": 32.0, "Sb": 27.0, "Se": 17.0, "Te": 24.0}, "method": "One cell of this glass, which learned potentials quenched from the melt and DFT then relaxed. One cell's values scatter about the glass's. The melts were cooled under a load, which was chosen to bring six trial glasses near their measured densities. So fast a quench leaves more disorder than a real glass has, and the composition may really crystallise or unmix. VASP then calculated the cells in r²SCAN+rVV10 at one k-point, without spin. A cell counts as relaxed if no force is over 0.15 eV/Å. A learned potential proposes how the ions follow a strain or a field, and directions in which it slides are pinned. That can leave one cell's modulus a fifth too high. The moduli are Voigt's averages, an upper bound. Neighbours are counted within 0.4 Å of the sum of their covalent radii but not across four-membered rings, and their means are over the atoms. The mean bond length averages each kind of bond's median. The formation energy is from the elements' crystals and molecules, whose runs had their own cutoff and k-meshes, with no correction. The electrons' responses are plain r²SCAN's. The spectrum is of independent electrons on a finer mesh, with the empty bands raised by HSE06's shift. Tauc's line is fitted where α is 100,000 to 400,000 per cm. The index is at 1550 nm, from that spectrum alone. The index leaves out the defects' absorption, below the Tauc gap or under 0.25 eV in r²SCAN. A nearly gapless cell's index can be a fifth from the others'.", "check_against_measurements": {"summary": "Against measurements on chalcogenide films and glasses, this method's mean error, and its root-mean-square error in a change, were: density 3% low and 4% (32 cases, and 1 with no value); Young's modulus 14% low and 20% (32 cases); index 7% high and 11% (18 cases); dielectric constant κ 4% high and 24% (8 cases, and 2 with no value); Tauc gap 22% low and 29% (27 cases). Over amorphous materials of all sorts, they were 1% high and 2% for 50 bond lengths, and 1% high and 13% for 53 coordination numbers. Between like materials the Tauc gap did no better than predicting no change. There were too few cases to judge dielectric constant κ. No formation energy or thermal conductivity was compared.", "properties": {"density": {"bar": "met", "least_change_taken_as_resolved": "10%"}, "Young's modulus": {"bar": "missed, with an error in a change of 20%, against a bar of 13% and 44% for predicting no change", "least_change_taken_as_resolved": "22%"}, "refractive index": {"bar": "missed, with an error in a change of 11%, against a bar of 3.5% and 22% for predicting no change", "least_change_taken_as_resolved": "13%"}, "mean bond length": {"bar": "missed, with an error in a change of 2.7% among films, against a bar of 2% and 22% for predicting no change", "least_change_taken_as_resolved": "4%"}, "mean coordination number": {"bar": "missed, with an error in a change of 13% (15% among films), against a bar of 10% and 69% for predicting no change", "least_change_taken_as_resolved": "17%"}}, "failed": {"Tauc gap, between like materials": "an error in a change of 29%, against a bar of 9% and 24% for predicting no change"}}, "atoms_in_the_cell": {"Ge": 33, "Sb": 28, "Se": 17, "Te": 25}, "density_g_per_cm3": 5.499, "youngs_modulus_gpa": 30.173, "mean_coordination": 3.029, "mean_bond_length_angstrom": 2.695, "formation_energy_ev_per_atom": 0.015, "refractive_index": 4.469, "tauc_gap_ev": 0.615, "bulk_modulus_gpa": 20.491, "shear_modulus_gpa": 12.025, "hse06_gap_between_levels_at_gamma_ev": 0.604, "failures": ["It gave no response to a field. Its ε∞ was very uneven or far too large, as a level in the gap can make it, and is left out."], "structure_from_the_learned_potential": {"cubic_cell_side_angstrom": 14.585, "positions_angstrom": {"Ge": [[9.765, 3.554, 8.903], [2.222, 0.18, 3.577], [11.179, 14.423, 8.111], [3.455, 11.064, 13.109], [11.53, 7.854, 2.646], [12.231, 4.354, 3.074], [13.826, 2.428, 2.853], [2.745, 2.588, 3.9], [0.55, 9.676, 3.796], [10.303, 12.807, 10.453], [4.365, 10.213, 10.939], [3.535, 13.63, 13.172], [11.559, 1.289, 11.924], [6.134, 11.92, 10.761], [9.188, 6.144, 11.832], [14.195, 9.404, 7.259], [0.224, 1.33, 7.97], [9.62, 12.26, 12.918], [12.14, 6.914, 8.9], [7.982, 11.917, 9.139], [9.912, 5.955, 9.451], [2.906, 4.794, 12.262], [11.688, 1.325, 5.854], [13.137, 13.208, 5.647], [12.755, 9.967, 11.805], [8.413, 2.609, 13.459], [9.351, 7.883, 1.236], [3.087, 13.213, 5.428], [8.632, 9.588, 9.735], [2.286, 13.631, 9.607], [10.22, 3.768, 0.099], [0.945, 7.341, 7.049], [8.792, 12.528, 5.232]], "Sb": [[7.911, 13.715, 1.264], [4.36, 2.775, 13.308], [13.516, 11.239, 0.447], [10.807, 6.258, 14.008], [0.846, 6.249, 4.649], [2.151, 1.3, 14.53], [5.443, 7.742, 10.753], [3.035, 10.587, 8.639], [5.286, 2.964, 3.257], [12.909, 5.054, 5.555], [6.22, 10.917, 3.163], [3.724, 7.263, 3.13], [6.383, 9.384, 5.544], [2.555, 4.26, 5.985], [7.531, 2.213, 9.639], [3.573, 2.772, 8.9], [3.554, 9.36, 5.131], [8.612, 0.248, 3.903], [6.602, 12.0, 6.76], [11.55, 8.998, 7.241], [0.648, 7.058, 11.042], [5.041, 5.395, 4.976], [14.479, 5.55, 8.706], [3.477, 7.844, 7.572], [2.634, 9.305, 0.446], [9.725, 3.483, 2.708], [7.261, 2.095, 5.963], [7.316, 5.551, 0.296]], "Se": [[0.339, 11.21, 5.791], [0.587, 4.991, 12.7], [2.494, 0.288, 7.27], [13.993, 2.28, 5.355], [13.615, 13.649, 8.102], [3.273, 5.179, 9.919], [12.619, 7.499, 11.28], [6.923, 1.481, 0.341], [11.324, 7.246, 5.034], [3.742, 0.187, 1.675], [11.188, 0.562, 3.587], [9.175, 0.9, 11.816], [10.242, 13.714, 0.196], [10.853, 12.321, 6.571], [11.009, 10.369, 9.917], [13.105, 6.185, 1.773], [8.055, 0.353, 7.754]], "Te": [[12.118, 2.698, 9.739], [1.369, 1.475, 10.542], [4.659, 4.651, 0.939], [1.406, 3.675, 1.889], [12.565, 10.308, 3.004], [7.937, 8.476, 12.134], [7.13, 4.42, 11.897], [8.286, 7.521, 8.128], [12.686, 13.571, 11.801], [9.045, 10.866, 3.174], [14.444, 14.491, 2.319], [6.999, 11.886, 13.267], [1.281, 12.356, 12.416], [0.383, 10.259, 9.58], [4.777, 14.212, 10.713], [6.257, 4.128, 7.873], [5.376, 0.016, 4.777], [12.405, 2.422, 14.113], [10.915, 10.067, 13.848], [10.02, 3.534, 6.246], [8.301, 5.954, 2.966], [4.02, 7.082, 13.097], [5.823, 8.611, 1.58], [14.482, 8.762, 14.151], [1.656, 11.499, 2.098]]}}, "structure_relaxed_by_dft": {"cubic_cell_side_angstrom": 14.615, "positions_angstrom": {"Ge": [[9.441, 3.365, 8.989], [2.28, 0.397, 3.671], [11.21, 0.091, 8.215], [3.234, 10.955, 13.085], [11.558, 7.806, 2.754], [12.443, 4.295, 3.218], [13.854, 2.621, 2.009], [2.788, 2.827, 3.892], [0.548, 9.686, 3.815], [10.095, 13.096, 10.614], [4.473, 10.143, 11.021], [3.576, 13.455, 13.396], [11.487, 1.356, 11.802], [6.264, 11.821, 10.95], [9.41, 6.123, 11.825], [14.249, 9.469, 7.359], [0.128, 1.355, 7.919], [9.651, 12.323, 13.037], [12.206, 6.949, 9.002], [7.998, 11.919, 9.188], [10.012, 5.838, 9.412], [2.877, 4.77, 12.312], [11.547, 1.51, 6.116], [12.868, 13.011, 5.275], [12.823, 10.14, 11.703], [8.69, 2.354, 13.319], [9.429, 7.775, 1.214], [2.952, 13.192, 5.353], [8.707, 9.614, 9.843], [2.181, 13.659, 9.769], [10.409, 3.65, 0.105], [0.928, 7.4, 7.116], [8.759, 12.495, 5.162]], "Sb": [[7.982, 13.873, 1.28], [4.332, 2.704, 13.24], [13.635, 11.343, 0.51], [10.967, 6.166, 14.053], [0.794, 6.369, 4.658], [2.296, 1.201, 14.605], [5.544, 7.646, 10.862], [3.191, 10.608, 8.696], [5.389, 3.026, 3.211], [13.05, 5.016, 5.715], [6.044, 10.997, 2.896], [3.745, 7.239, 3.076], [6.398, 9.467, 5.296], [2.671, 4.56, 5.934], [5.994, 2.199, 9.721], [3.205, 2.675, 8.827], [3.558, 9.336, 5.096], [8.63, 0.32, 4.027], [6.531, 12.002, 6.699], [11.587, 9.075, 7.41], [0.745, 7.168, 11.057], [5.193, 5.509, 4.874], [14.511, 5.583, 8.766], [3.501, 7.909, 7.585], [2.631, 9.261, 0.547], [9.926, 3.465, 2.736], [7.169, 2.248, 6.071], [7.658, 5.456, 0.186]], "Se": [[0.32, 11.198, 5.811], [0.571, 5.114, 12.749], [2.467, 0.149, 7.35], [13.873, 2.23, 5.679], [13.486, 13.776, 7.717], [3.361, 5.109, 9.992], [12.746, 7.598, 11.321], [7.044, 1.515, 0.242], [11.503, 7.27, 5.154], [3.918, 0.31, 1.856], [11.24, 0.495, 3.914], [9.019, 0.821, 11.392], [10.294, 13.936, 0.154], [10.747, 12.215, 6.455], [11.089, 10.45, 9.862], [13.192, 6.195, 1.905], [7.237, 0.556, 8.039]], "Te": [[12.091, 2.553, 9.395], [1.76, 1.514, 10.998], [4.956, 4.594, 0.817], [1.566, 3.805, 1.742], [12.563, 10.338, 3.01], [8.061, 8.404, 12.225], [7.391, 4.347, 11.984], [8.408, 7.587, 8.212], [12.694, 13.636, 11.396], [8.9, 10.971, 2.973], [14.573, 0.119, 2.462], [7.075, 11.703, 13.504], [1.127, 12.447, 12.594], [0.506, 10.401, 9.617], [4.743, 13.999, 10.937], [6.394, 4.387, 7.915], [5.436, 14.015, 4.615], [12.726, 2.334, 14.265], [11.067, 10.163, 13.858], [9.849, 3.64, 6.278], [8.469, 5.913, 3.022], [3.961, 7.067, 13.133], [5.818, 8.497, 1.52], [14.532, 8.81, 14.244], [1.75, 11.514, 2.156]]}}, "run_times": ["melt and quench on a learned NEP in LAMMPS, and an anneal on PET-MAD-S 1.6, 6 runs (97 to 103 atoms): 1,117 to 1,240 s each on 4 vCPUs (AMD EPYC).", "r²SCAN+rVV10 relaxation in VASP, 6 runs (97 to 103 atoms): 322 to 1,693 s each on 16 vCPUs (AMD EPYC).", "r²SCAN response to a field in VASP, 3 runs (97 to 103 atoms): 3,188 to 6,381 s each on 16 vCPUs (AMD EPYC).", "r²SCAN+rVV10 elastic constants in VASP, 6 runs (97 to 103 atoms): 808 to 1,514 s each on 16 vCPUs (AMD EPYC, Intel Xeon).", "HSE06 levels in VASP, 4 runs (97 to 103 atoms): 166 to 208 s each on 16 vCPUs (AMD EPYC, Intel Xeon).", "r²SCAN optical spectrum in VASP, 4 runs (97 to 103 atoms): 526 to 618 s each on 16 vCPUs (AMD EPYC, Intel Xeon).", "r²SCAN+rVV10 force constants in VASP, 2 runs (103 atoms): 636 to 712 s each on 16 vCPUs (AMD EPYC).", "r²SCAN response to a field in VASP, with no result: 6,693 s on 16 vCPUs (AMD EPYC)."]}